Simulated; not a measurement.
{"formula": "C6H4Cl3CsN2O3", "space_group": "P2_1/m", "property": "phonon spectrum", "method": {"name": "harmonic phonons by finite displacements in r²SCAN+rVV10", "program": "Our DFT code for the forces and phonopy 4.13 for the interpolation, with our own scripts for the force constants and sums", "known_error": "In our tests of r²SCAN, 11 of 136 crystals with a measured structure had an imaginary mode, and in 7 crystals whose lowest mode was at 20i to 73i cm⁻¹, VASP's lay within 9 cm⁻¹ of it."}, "notes": ["The force constants are from frozen waves at 8 distinct wavevectors, on a superlattice that is at least 13 Å across.", "The LO–TO splitting is from Born charges and ε∞ found by perturbation theory in our DFT code with r²SCAN.", "The zone's boundary is listed only where a wave doubles the cell.", "The dispersion's lines are in the reciprocal axes of the conventional cell, and run from Γ up to the wave that doubles the primitive cell. A point with * is interpolated, which is least sure for the lowest branches, and can make a real mode imaginary. At ζ = 0 the longitudinal modes have their shift for that direction. Only the lowest and the highest modes are listed, and … stands for the rest.", "A negative frequency is an imaginary one.", "Wavevectors q are in the reciprocal axes of the conventional cell.", "The remaining notes are on the crystal's structure and ground state.", "The gap in r²SCAN+rVV10 is typically 20 to 30% too narrow, by our tests."], "caution": "Some of these results are doubtful; see the notes after them.", "structure": {"cell": {"a": 7.035, "b": 6.582, "c": 11.632, "beta": 102.79}, "sites": [["Cs", "2e", 0.2187, 0.25, 0.1242], ["C", "2e", 0.1309, 0.25, 0.8295], ["C", "2e", 0.2061, 0.25, 0.5296], ["C", "2e", 0.2324, 0.25, 0.7279], ["C", "2e", 0.4066, 0.25, 0.5409], ["C", "2e", 0.4327, 0.25, 0.7486], ["C", "2e", 0.5293, 0.25, 0.6549], ["O", "2e", 0.6716, 0.25, 0.1727], ["O", "4f", 0.0914, 0.0799, 0.8674], ["N", "2e", 0.1189, 0.25, 0.6193], ["N", "2e", 0.7237, 0.25, 0.6745], ["H", "2e", 0.801, 0.25, 0.6107], ["H", "2e", 0.8007, 0.25, 0.7585], ["H", "4f", 0.2481, 0.6326, 0.8364], ["Cl", "2e", 0.0499, 0.25, 0.3919], ["Cl", "2e", 0.5156, 0.25, 0.422], ["Cl", "2e", 0.5674, 0.25, 0.8937]], "relaxed_in": "r²SCAN+rVV10", "starting_structure": "a measured one from the Crystallography Open Database"}, "values": {"has_imaginary_modes": true, "most_imaginary_frequency_cm-1": -52, "most_imaginary_at": "q = (1/2, 0, 0)", "highest_frequency_cm-1": 3638, "optical_frequencies_at_gamma_cm-1": [-37, -37, 22, 29, 29, 32, 50, 59, 66, 69, 72, 73, 88, 88, 96, 102, 105, 107, 108, 117, 121, 130, 134, 146, 151, 159, 163, 192, 193, 193, 195, 213, 214, 221, 225, 283, 290, 307, 307, 309, 310, 327, 329, 345, 345, 367, 368, 440, 441, 441, 442, 535, 536, 579, 585, 606, 607, 630, 632, 634, 639, 641, 642, 643, 646, 652, 665, 694, 695, 768, 768, 774, 774, 822, 822, 910, 910, 1023, 1024, 1053, 1055, 1097, 1103, 1275, 1283, 1333, 1336, 1388, 1389, 1457, 1457, 1488, 1488, 1542, 1546, 1587, 1587, 1588, 1596, 1631, 1633, 1695, 1695, 3491, 3491, 3496, 3498, 3526, 3526, 3637, 3638], "frequencies_at_zone_boundary_cm-1": {"q = (1/2, 0, 0)": [-52, -49, 24, 32, 37, 42, 49, 52, 53, 54, 59, 64, 84, 86, 89, 91, 98, 102, 102, 103, 108, 109, 114, 121, 130, 132, 143, 153, 155, 162, 190, 191, 193, 193, 209, 211, 231, 232, 279, 290, 304, 304, 305, 306, 327, 329, 343, 344, 384, 385, 431, 432, 446, 447, 533, 534, 590, 595, 596, 596, 621, 625, 634, 634, 638, 641, 642, 642, 656, 658, 692, 693, 769, 769, 784, 789, 825, 826, 909, 916, 1030, 1030, 1049, 1052, 1094, 1100, 1282, 1289, 1331, 1333, 1388, 1389, 1461, 1461, 1486, 1488, 1541, 1545, 1585, 1586, 1589, 1596, 1652, 1652, 1694, 1696, 3495, 3496, 3499, 3502, 3526, 3526, 3636, 3637], "q = (1/2, 0, 1/2)": [-51, -49, 29, 36, 41, 43, 44, 55, 57, 59, 62, 67, 80, 84, 84, 86, 90, 97, 103, 110, 111, 111, 116, 121, 130, 133, 144, 155, 156, 159, 186, 193, 193, 196, 209, 210, 231, 232, 279, 290, 303, 304, 304, 306, 327, 328, 344, 344, 383, 385, 430, 433, 446, 446, 533, 534, 590, 595, 596, 596, 623, 626, 633, 635, 639, 639, 640, 643, 653, 658, 692, 694, 769, 769, 785, 788, 825, 826, 910, 915, 1029, 1030, 1051, 1052, 1094, 1100, 1280, 1290, 1332, 1333, 1388, 1391, 1459, 1463, 1487, 1487, 1541, 1545, 1585, 1586, 1589, 1596, 1649, 1653, 1694, 1696, 3496, 3496, 3500, 3501, 3526, 3526, 3636, 3637], "q = (0, 0, 1/2)": [-37, -37, -3, 17, 18, 22, 41, 47, 50, 52, 63, 65, 66, 68, 71, 83, 86, 95, 102, 105, 109, 111, 114, 122, 131, 134, 145, 153, 161, 162, 189, 193, 193, 201, 213, 214, 222, 224, 282, 291, 307, 308, 309, 311, 328, 329, 345, 345, 367, 368, 440, 441, 442, 442, 536, 537, 579, 585, 606, 607, 629, 630, 636, 638, 641, 644, 644, 647, 664, 677, 694, 695, 768, 768, 774, 776, 821, 822, 910, 910, 1023, 1024, 1055, 1055, 1097, 1103, 1275, 1284, 1336, 1338, 1390, 1394, 1458, 1458, 1488, 1489, 1542, 1546, 1587, 1587, 1588, 1596, 1631, 1633, 1695, 1695, 3491, 3491, 3496, 3497, 3526, 3526, 3638, 3638], "q = (0, 1/2, 1/2)": [-17, -17, 40, 40, 52, 52, 54, 54, 61, 61, 64, 64, 74, 74, 84, 84, 85, 85, 103, 103, 105, 105, 131, 131, 134, 134, 142, 142, 155, 155, 183, 183, 209, 209, 220, 220, 221, 221, 288, 288, 305, 305, 311, 311, 327, 327, 345, 345, 380, 380, 439, 439, 445, 445, 536, 536, 585, 585, 606, 606, 632, 632, 634, 634, 641, 641, 654, 654, 660, 660, 694, 694, 768, 768, 776, 776, 822, 822, 910, 910, 1023, 1023, 1054, 1054, 1099, 1099, 1279, 1279, 1334, 1334, 1389, 1389, 1457, 1457, 1488, 1488, 1544, 1544, 1587, 1587, 1616, 1616, 1632, 1632, 1692, 1692, 3488, 3488, 3491, 3491, 3548, 3548, 3638, 3638], "q = (0, 1/2, 0)": [-11, -11, 13, 13, 36, 36, 58, 58, 63, 63, 68, 68, 74, 74, 84, 84, 87, 87, 105, 105, 107, 107, 131, 131, 134, 134, 142, 142, 156, 156, 183, 183, 210, 210, 218, 218, 223, 223, 288, 288, 306, 306, 310, 310, 327, 327, 345, 345, 381, 381, 440, 440, 445, 445, 535, 535, 585, 585, 606, 606, 633, 633, 635, 635, 641, 641, 649, 649, 658, 658, 694, 694, 769, 769, 775, 775, 822, 822, 910, 910, 1024, 1024, 1054, 1054, 1099, 1099, 1279, 1279, 1334, 1334, 1388, 1388, 1457, 1457, 1488, 1488, 1544, 1544, 1587, 1587, 1619, 1619, 1633, 1633, 1692, 1692, 3489, 3489, 3491, 3491, 3549, 3549, 3637, 3637], "q = (1/2, 1/2, 1/2)": [11, 11, 34, 34, 53, 53, 59, 59, 61, 61, 69, 69, 79, 79, 83, 83, 93, 93, 107, 107, 114, 114, 128, 128, 134, 134, 142, 142, 153, 153, 180, 180, 209, 209, 216, 216, 229, 229, 286, 286, 303, 303, 309, 309, 326, 326, 344, 344, 393, 393, 434, 434, 446, 446, 533, 533, 594, 594, 597, 597, 625, 625, 632, 632, 638, 638, 648, 648, 653, 653, 693, 693, 769, 769, 787, 787, 825, 825, 911, 911, 1028, 1028, 1050, 1050, 1096, 1096, 1284, 1284, 1332, 1332, 1389, 1389, 1460, 1460, 1487, 1487, 1543, 1543, 1584, 1584, 1611, 1611, 1648, 1648, 1691, 1691, 3488, 3488, 3497, 3497, 3546, 3546, 3637, 3637], "q = (1/2, 1/2, 0)": [12, 12, 36, 36, 44, 44, 50, 50, 66, 66, 69, 69, 80, 80, 90, 90, 100, 100, 104, 104, 109, 109, 129, 129, 134, 134, 142, 142, 153, 153, 179, 179, 209, 209, 215, 215, 229, 229, 286, 286, 304, 304, 309, 309, 326, 326, 343, 343, 394, 394, 434, 434, 446, 446, 533, 533, 594, 594, 597, 597, 624, 624, 632, 632, 638, 638, 650, 650, 654, 654, 693, 693, 769, 769, 787, 787, 825, 825, 912, 912, 1028, 1028, 1050, 1050, 1096, 1096, 1285, 1285, 1332, 1332, 1388, 1388, 1460, 1460, 1487, 1487, 1543, 1543, 1584, 1584, 1611, 1611, 1648, 1648, 1690, 1690, 3488, 3488, 3497, 3497, 3546, 3546, 3637, 3637]}, "dispersion_cm-1": {"(ζ, 0, 0)": {"ζ = 0": [-37, -37, 0, 0, 0, 22, 29, 29, 32, 50, 60, 66, 69, 73, 75, 88, 89, "…", 3503, 3526, 3526, 3637, 3638], "ζ = 1/4*": [-48, -43, 15, 19, 31, 38, 42, 44, 50, 59, 59, 64, 75, 77, 83, "…", 3503, 3526, 3526, 3637, 3637], "ζ = 1/2": [-52, -49, 24, 31, 37, 42, 49, 52, 53, 54, 59, 64, 84, 86, 89, "…", 3502, 3526, 3526, 3636, 3637]}, "(0, ζ, 0)": {"ζ = 0": [-37, 0, 0, 0, 22, 29, 29, 32, 37, 50, 59, 69, 69, 72, 73, 88, 88, "…", 3498, 3526, 3546, 3637, 3638], "ζ = 1/4*": [-27, 5, 18, 24, 27, 41, 45, 49, 50, 54, 60, 69, 70, 71, 76, "…", 3493, 3537, 3549, 3637, 3638], "ζ = 1/2": [-11, -11, 13, 13, 36, 36, 58, 58, 63, 63, 67, 67, 74, 74, 84, 84, 87, 87, 105, 105, 107, 107, 131, 131, 134, 134, 142, 142, 156, 156, "…", 1692, 1692, 3489, 3489, 3491, 3491, 3549, 3549, 3637, 3637]}, "(0, 0, ζ)": {"ζ = 0": [-37, -37, 0, 0, 0, 22, 29, 29, 32, 50, 59, 66, 69, 72, 73, 88, 96, "…", 3498, 3526, 3526, 3638, 3638], "ζ = 1/4*": [-37, -37, -2, 10, 22, 26, 30, 37, 38, 50, 60, 66, 69, 69, 74, "…", 3497, 3526, 3526, 3638, 3638], "ζ = 1/2": [-37, -37, -3, 17, 18, 22, 41, 47, 50, 52, 63, 65, 66, 68, 71, "…", 3497, 3526, 3526, 3638, 3638]}}, "density_of_states": {"bin_width_cm-1": 200, "percent_of_modes": [27, 15, 8, 15, 4, 5, 5, 8, 5, 0, 0, 0, 0, 0, 0, 0, 0, 5, 2], "percent_imaginary": 1.5}, "mean_frequency_cm-1": null, "zero_point_energy_meV_per_atom": null, "vibrational_entropy_J_per_K_mol_atoms": null, "isochoric_heat_capacity_J_per_K_mol_atoms": null}, "ground_state": {"method": "r²SCAN+rVV10", "program": "our DFT code", "energy_above_hull_meV_per_atom": 229, "magnetic_order": "none"}, "notes_on_the_results": {"notes": ["There are imaginary modes at 6 of the 8 wavevectors that were calculated. The lowest calculated mode is 52i cm⁻¹ at q = (1/2, 0, 0). It has 51% of its kinetic energy on O, 19% on Cs and 13% on Cl. H moves furthest. So the crystal would distort at 0 K, unless zero-point motion prevents it. Heat can make such a structure stable, which harmonic phonons can't show.", "The optical frequencies at Γ are without the shift of the longitudinal modes, which takes none above the highest.", "The sums over the modes don't count as values, since they need every mode to be real. With every imaginary mode, which is 1.5% of all, taken as a real one of the same size, the sums over the zone give a mean frequency of 811 cm⁻¹, a zero-point energy of 150.8 meV per atom, and at 298 K an entropy of 18.3 and a heat capacity of 13.7 J/(K·mol of atoms). The lowest gap in the spectrum runs from 169 to 179 cm⁻¹."]}, "run_times": {"this_property": ["Our DFT code, r²SCAN+rVV10 single point, 297 runs: from 11 s (38 atoms, 32 k-points) to 31 s (76 atoms, 16 k-points) on 16 vCPUs (AMD EPYC), summing to 1.7 h.", "Our DFT code, r²SCAN DFPT permittivity and Born charges with their ground state (38 atoms, 24 k-points, further k-points of its own for the field's response): 24 s on 16 vCPUs (AMD EPYC).", "phonopy, phonon spectrum and thermal properties from given force constants (38 atoms): 20 s on 4 vCPUs (Intel Xeon).", "phonopy, phonon density of states from given force constants (38 atoms): 5 s on 4 vCPUs (Intel Xeon).", "phonopy, phonon dispersion from given force constants (38 atoms): 3 s on 4 vCPUs (Intel Xeon).", "Together these used 28 vCPU-hours."]}}